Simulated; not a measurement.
{"material": "amorphous SiO₂/largely crystalline HfO₂ with an oxide layer of 75% Lu and 25% Sr", "family": "dipole layers between amorphous silica and largely crystalline hafnia", "design": {"dopant": "Lu", "codopant": "Sr", "share": 25}, "added_cations_1e14_per_cm2": {"Lu": 5.44, "Sr": 1.81}, "method": "Learned potentials made this structure. NEP89 quenched the two films, and PET-MAD relaxed them, and then, with every mass set to 25 u, melted the middle of the stack at 5000 K, held it at 3200 K for 4.5 ps, cooled it to 1400 K in 9 ps and then to 100 K, and relaxed it. r²SCAN at 500 eV (PAW, Γ point, dipole correction) then relaxed it for up to 12 steps, towards 0.12 eV/Å. Atoms tagged 0 stayed where the potentials put them, and those tagged 2 moved as one body. The undoped stacks' and crystalline oxides' values were calculated beforehand in the DFT code, with the same PAW files. A threshold shift is the vacuum step of a blank, which is the same stack with a layer of HfO₂, less this stack's.", "check_against_measurements": "This method missed its check: for six elements, differences between mean shifts were 0.32 V off, where 0.25 was allowed and predicting no change gives 0.44. That supports a large change's direction, and not its size. The other quantities are unchecked. No measured shift was compared for Lu. Measured with Sr alone, in other stacks: the most negative of five caps of unknown dose (Kirsch et al., Applied Physics Letters, 2008), whose shifts were 0.25 to 0.6 V in size (Sivasubramani et al., VLSI Symposium 2007).", "limits": "There is no silicon channel, gate metal or fixed charge, and the layer was put at the interface by hand. The potentials have no explicit long-range electrostatics. PET-MAD's energies favour large dipoles more than r²SCAN's do, so it probably exaggerates differences between layers. The slab's free faces can set its gap. The melt's height is fixed by an assumed volume for each oxide, which the added thickness mostly repeats.", "note": "This is one small glass. Its step scatters from glass to glass by 0.6 to 1.2 V, depending on the layer, so only the mean of many is a prediction. A state's shares are as the DFT code divides it among the atoms, and another division would give other shares.", "zero_of_the_shifts": "The blank only adds HfO₂ to HfO₂, which should shift nothing, yet its vacuum step lies 0.26 ± 0.05 V from that of the stack with no layer, for an unknown cause. So the zero of these shifts is unsure by about that much, and those from the blank were mostly more negative than the measured ones.", "threshold_shift_of_all_cells_V": {"mean": -0.418, "standard_error": 0.079, "cells": 126, "mean_from_the_stack_with_no_layer": -0.154}, "r2SCAN": {"vacuum_step_hafnia_less_silica_eV": -0.394, "slab_gap_eV": 4.41, "highest_filled_state_shares": {"Si": 0.01, "O": 0.94, "Hf": 0.03, "Lu": 0.02, "Sr": 0.01}, "lowest_empty_state_shares": {"Si": 0.12, "O": 0.65, "Hf": 0.06, "Lu": 0.13, "Sr": 0.04}, "threshold_shift_V": -1.146, "largest_force_left_eV_per_angstrom": 0.11, "dopants": {"Lu": {"effective_coordination_number": 4.66, "oxygen_bond_angstrom": 2.168, "share_of_its_oxygens_on_Si": 0.67, "share_of_its_oxygens_on_Hf": 0.46}, "Sr": {"effective_coordination_number": 6.51, "oxygen_bond_angstrom": 2.547, "share_of_its_oxygens_on_Si": 0.57, "share_of_its_oxygens_on_Hf": 0.5}}, "Si_O_Si_bridges": 40, "oxygens_on_one_Si": 16, "O_O_bonds": 0}, "structure_from_the_learned_potentials": {"cell_angstrom": [10.5, 10.5, 30.0], "elements": "Si O Si O O O O Si Si Si O Si Si O O O O O Si O O O Si Si O O Si O O Si Si O Si O O O O O Si O O Si O O O O O Si Si O O O O Si Si O O O O O O Si Si O O O O Si O Si O O O Hf Hf O Hf Hf O Hf Hf O O O O O O O O O Hf Hf Hf O O O O O O O Hf Hf Hf Hf O O O O Hf O O O Hf O O Hf O O O O O Hf O O O O O Hf O O O O Hf O Hf Hf Hf Hf O O O O O Hf O Lu O O O Sr Lu O Sr O O O Lu O O O Lu Lu Lu", "tags": "1111100100001101100111010101011000010011100001010010110000011100101110112221112112112111112221111212111212121111121222121121221211121111121112211111111111111111111", "positions_angstrom": [[6.101, 6.205, 9.796], [5.578, 6.709, 18.439], [1.943, 4.208, 10.9], [10.489, 6.589, 16.598], [7.334, 0.317, 10.351], [4.228, 0.771, 6.321], [3.615, 0.023, 8.676], [0.617, 6.721, 10.34], [8.544, 1.323, 6.437], [1.654, 8.799, 6.942], [7.317, 7.693, 6.419], [6.32, 3.353, 6.474], [3.363, 6.141, 15.353], [7.714, 3.71, 13.872], [10.498, 6.438, 8.863], [10.21, 7.592, 11.286], [4.04, 9.944, 14.173], [3.289, 8.769, 6.772], [4.272, 9.977, 7.291], [4.729, 7.051, 9.609], [6.654, 2.657, 10.805], [7.905, 8.78, 12.528], [1.027, 1.058, 6.153], [5.679, 3.046, 9.53], [3.034, 5.487, 8.338], [4.247, 2.402, 9.964], [7.544, 6.204, 7.061], [2.131, 7.286, 10.138], [8.376, 9.32, 8.302], [3.191, 1.713, 11.007], [6.657, 7.795, 12.475], [3.107, 3.1, 7.448], [0.102, 6.146, 7.283], [7.594, 2.522, 5.889], [7.888, 10.376, 6.022], [6.74, 6.668, 13.607], [9.104, 5.886, 6.754], [1.35, 9.315, 8.483], [9.166, 7.208, 15.819], [9.83, 0.05, 10.13], [0.705, 5.259, 11.22], [2.081, 4.222, 7.983], [1.308, 1.248, 7.758], [0.946, 4.78, 6.975], [2.177, 1.953, 5.374], [10.285, 3.58, 13.677], [8.712, 1.345, 8.082], [4.926, 10.234, 12.858], [7.343, 9.203, 7.022], [6.665, 4.953, 6.481], [3.95, 0.624, 11.908], [1.139, 9.95, 5.894], [6.302, 0.713, 12.881], [3.328, 6.277, 9.717], [8.544, 0.18, 9.206], [5.803, 9.532, 7.413], [6.145, 2.661, 7.952], [0.892, 7.412, 6.633], [7.179, 6.339, 8.64], [4.581, 5.302, 14.78], [1.516, 3.692, 9.412], [8.959, 2.675, 13.737], [2.012, 0.276, 8.87], [4.918, 3.121, 5.637], [2.38, 2.92, 11.79], [10.025, 1.533, 5.793], [1.959, 0.895, 10.337], [7.21, 1.355, 11.606], [5.666, 4.649, 9.709], [3.613, 2.255, 6.147], [3.274, 5.144, 10.888], [10.44, 3.919, 16.808], [2.033, 9.712, 22.777], [9.039, 8.04, 23.907], [0.3, 5.604, 22.298], [9.035, 9.933, 19.123], [9.055, 2.726, 21.683], [9.04, 2.851, 17.821], [9.048, 4.614, 22.804], [3.51, 5.866, 18.262], [5.512, 7.878, 20.129], [7.29, 6.795, 24.035], [1.92, 7.196, 18.449], [7.31, 1.08, 21.451], [5.537, 1.648, 23.481], [0.03, 1.251, 17.558], [7.442, 1.28, 17.498], [6.092, 9.752, 15.818], [9.11, 4.581, 18.919], [1.985, 9.64, 15.892], [3.78, 0.313, 23.314], [7.281, 0.312, 23.325], [5.536, 8.049, 23.9], [4.392, 4.077, 17.897], [3.818, 3.691, 21.261], [9.041, 1.984, 19.659], [2.062, 1.819, 19.739], [3.791, 9.235, 24.617], [5.319, 8.749, 12.297], [9.04, 1.644, 23.497], [0.332, 0.453, 19.514], [7.01, 0.851, 15.519], [3.754, 0.38, 19.568], [3.8, 5.607, 22.297], [3.768, 6.385, 20.284], [2.038, 1.648, 23.479], [7.173, 3.947, 17.379], [2.028, 7.141, 22.1], [7.481, 5.812, 18.374], [3.875, 1.151, 21.481], [0.325, 9.1, 20.602], [5.648, 1.866, 19.625], [2.044, 2.726, 21.638], [5.55, 4.621, 22.794], [3.844, 7.291, 16.435], [0.278, 0.31, 23.324], [5.53, 7.14, 22.094], [3.789, 6.793, 24.038], [8.955, 1.507, 14.932], [0.285, 9.23, 24.625], [5.497, 9.746, 18.875], [7.25, 0.283, 19.532], [7.279, 9.233, 24.625], [1.922, 4.675, 18.861], [2.049, 4.618, 22.795], [0.29, 6.789, 24.044], [7.288, 3.669, 21.274], [7.304, 5.605, 22.297], [0.297, 3.704, 21.276], [4.015, 1.076, 17.595], [7.218, 8.956, 20.55], [5.538, 9.713, 22.765], [5.545, 2.562, 17.663], [3.812, 8.99, 20.556], [0.299, 5.721, 18.441], [9.078, 8.111, 20.268], [5.545, 2.712, 21.689], [2.035, 8.044, 23.905], [8.977, 7.16, 18.554], [0.263, 6.472, 20.384], [0.236, 1.168, 21.483], [9.042, 7.137, 22.099], [9.033, 9.708, 22.779], [2.014, 8.062, 20.218], [5.708, 2.252, 15.65], [9.709, 9.532, 11.937], [8.619, 1.727, 12.359], [7.793, 6.421, 16.353], [7.23, 6.319, 20.366], [8.834, 5.601, 12.356], [10.491, 10.375, 15.754], [9.541, 6.505, 14.374], [2.136, 2.804, 17.425], [2.448, 5.121, 16.273], [2.254, 6.717, 14.276], [6.804, 6.767, 11.131], [2.179, 8.859, 14.029], [0.454, 9.898, 13.6], [2.065, 9.896, 18.973], [9.157, 8.813, 15.866], [4.134, 9.538, 16.522], [0.574, 5.129, 15.085], [6.588, 5.119, 15.025]]}, "structure_after_r2SCAN": {"cell_angstrom": [10.5, 10.5, 30.0], "elements": "Si O Si O O O O Si Si Si O Si Si O O O O O Si O O O Si Si O O Si O O Si Si O Si O O O O O Si O O Si O O O O O Si Si O O O O Si Si O O O O O O Si Si O O O O Si O Si O O O Hf Hf O Hf Hf O Hf Hf O O O O O O O O O Hf Hf Hf O O O O O O O Hf Hf Hf Hf O O O O Hf O O O Hf O O Hf O O O O O Hf O O O O O Hf O O O O Hf O Hf Hf Hf Hf O O O O O Hf O Lu O O O Sr Lu O Sr O O O Lu O O O Lu Lu Lu", "tags": "1111100100001101100111010101011000010011100001010010110000011100101110112221112112112111112221111212111212121111121222121121221211121111121112211111111111111111111", "positions_angstrom": [[6.083, 6.22, 9.779], [5.48, 6.788, 18.22], [1.937, 4.227, 10.901], [10.415, 6.655, 16.401], [7.313, 0.287, 10.316], [4.228, 0.771, 6.321], [3.615, 0.023, 8.676], [0.618, 6.751, 10.335], [8.544, 1.323, 6.437], [1.654, 8.799, 6.942], [7.317, 7.693, 6.419], [6.32, 3.353, 6.474], [3.321, 6.104, 15.125], [7.718, 3.698, 13.721], [10.498, 6.438, 8.863], [10.194, 7.632, 11.25], [3.982, 9.993, 14.102], [3.289, 8.769, 6.772], [4.272, 9.977, 7.291], [4.717, 7.062, 9.57], [6.63, 2.627, 10.779], [7.859, 8.805, 12.519], [1.027, 1.058, 6.153], [5.662, 3.057, 9.523], [3.034, 5.487, 8.338], [4.211, 2.445, 9.92], [7.544, 6.204, 7.061], [2.131, 7.312, 10.122], [8.376, 9.32, 8.302], [3.182, 1.744, 10.981], [6.625, 7.804, 12.452], [3.107, 3.1, 7.448], [0.102, 6.146, 7.283], [7.594, 2.522, 5.889], [7.888, 10.376, 6.022], [6.69, 6.634, 13.529], [9.104, 5.886, 6.754], [1.35, 9.315, 8.483], [9.088, 7.254, 15.614], [9.841, 0.066, 10.106], [0.708, 5.291, 11.207], [2.081, 4.222, 7.983], [1.308, 1.248, 7.758], [0.946, 4.78, 6.975], [2.177, 1.953, 5.374], [10.282, 3.577, 13.495], [8.712, 1.345, 8.082], [4.9, 10.241, 12.809], [7.343, 9.203, 7.022], [6.665, 4.953, 6.481], [3.981, 0.644, 11.824], [1.139, 9.95, 5.894], [6.292, 0.703, 12.854], [3.318, 6.292, 9.71], [8.544, 0.18, 9.206], [5.803, 9.532, 7.413], [6.145, 2.661, 7.952], [0.892, 7.412, 6.633], [7.179, 6.339, 8.64], [4.517, 5.227, 14.566], [1.513, 3.703, 9.411], [8.968, 2.67, 13.617], [2.012, 0.276, 8.87], [4.918, 3.121, 5.637], [2.381, 2.939, 11.785], [10.025, 1.533, 5.793], [1.95, 0.915, 10.325], [7.188, 1.326, 11.568], [5.679, 4.658, 9.716], [3.613, 2.255, 6.147], [3.268, 5.163, 10.879], [10.361, 3.962, 16.593], [1.935, 9.817, 22.565], [8.941, 8.146, 23.696], [0.202, 5.709, 22.087], [8.936, 10.03, 18.938], [8.957, 2.833, 21.478], [8.952, 2.928, 17.608], [8.95, 4.719, 22.593], [3.431, 5.924, 18.052], [5.409, 7.957, 19.913], [7.191, 6.9, 23.823], [1.859, 7.278, 18.224], [7.218, 1.183, 21.238], [5.439, 1.753, 23.27], [-0.042, 1.319, 17.388], [7.35, 1.349, 17.325], [6.065, 9.786, 15.654], [9.019, 4.668, 18.689], [1.95, 9.629, 15.818], [3.682, 0.418, 23.102], [7.183, 0.417, 23.114], [5.438, 8.154, 23.689], [4.32, 4.135, 17.691], [3.72, 3.798, 21.055], [8.957, 2.087, 19.455], [1.972, 1.904, 19.542], [3.693, 9.34, 24.406], [5.282, 8.753, 12.258], [8.941, 1.749, 23.286], [0.235, 0.543, 19.342], [6.974, 0.877, 15.338], [3.646, 0.474, 19.384], [3.701, 5.712, 22.086], [3.679, 6.48, 20.072], [1.94, 1.753, 23.268], [7.081, 4.025, 17.143], [1.93, 7.247, 21.889], [7.401, 5.9, 18.166], [3.779, 1.261, 21.275], [0.227, 9.192, 20.411], [5.544, 1.938, 19.416], [1.946, 2.836, 21.438], [5.452, 4.726, 22.582], [3.8, 7.293, 16.159], [0.18, 0.415, 23.113], [5.432, 7.246, 21.883], [3.691, 6.898, 23.826], [8.951, 1.544, 14.838], [0.187, 9.335, 24.414], [5.367, 9.799, 18.623], [7.146, 0.369, 19.332], [7.18, 9.338, 24.414], [1.835, 4.75, 18.663], [1.95, 4.723, 22.584], [0.192, 6.895, 23.832], [7.187, 3.776, 21.06], [7.206, 5.71, 22.085], [0.199, 3.817, 21.066], [3.921, 1.152, 17.388], [7.099, 9.055, 20.334], [5.44, 9.818, 22.554], [5.448, 2.605, 17.447], [3.723, 9.089, 20.366], [0.22, 5.806, 18.252], [8.972, 8.21, 20.06], [5.447, 2.817, 21.489], [1.937, 8.149, 23.694], [8.879, 7.258, 18.346], [0.173, 6.577, 20.167], [0.136, 1.283, 21.283], [8.944, 7.242, 21.888], [8.935, 9.813, 22.568], [1.923, 8.155, 20.001], [5.681, 2.289, 15.441], [9.676, 9.566, 11.935], [8.616, 1.675, 12.28], [7.726, 6.465, 16.154], [7.136, 6.422, 20.153], [8.764, 5.582, 12.218], [10.476, 10.386, 15.665], [9.483, 6.545, 14.179], [2.047, 2.857, 17.232], [2.387, 5.142, 16.083], [2.208, 6.659, 14.045], [6.797, 6.822, 11.08], [2.159, 8.83, 13.963], [0.472, 9.946, 13.533], [1.966, 9.98, 18.792], [9.072, 8.863, 15.656], [4.138, 9.55, 16.431], [0.522, 5.17, 14.896], [6.522, 5.03, 14.921]]}, "run_times": ["melt and quench of 2 cells with the learned potential PET-MAD, 64 runs (163 atoms): 2,035 to 5,457 s each on 4 vCPUs (AMD EPYC, Intel Xeon).", "r²SCAN relaxation, 127 runs (163 atoms): 138 to 1,285 s each on 16 vCPUs (AMD EPYC, Intel Xeon).", "HSE06 single point, 4 runs (163 atoms): 678 to 1,212 s each on 16 vCPUs (Intel Xeon)."]}